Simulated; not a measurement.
{"formula": "PbS", "space_group": "Fm-3m", "property": "the gap in a hybrid that is tuned to an exact condition in this crystal", "method": {"name": "an optimally tuned hybrid, starting from the crystal as relaxed in r²SCAN+rVV10", "program": "Our DFT code; Quantum ESPRESSO 7.5 and the patched development version 8.0dev_s227 for the tuning; Wannier90 4.0.3", "run_in": "an optimally tuned hybrid", "in_general": "It is a PBE-based variant of Wing et al.'s hybrid (arXiv:2012.03278). Exact exchange has a share 1/ε∞ at long range. At short range it is tuned until removing an electron from a valence Wannier function costs its level's depth. Elements beyond Ni bring spin–orbit coupling. On 16 simple solids' measured cells, ours missed measured gaps by 0.13 eV on average, 0.4 at worst, allowing for omitted zero-point motion. Quantum ESPRESSO gives the energies, Wannier90 the function, pydefect the images' term and our DFT code the bands. Our own scripts find the share and the function's level and spread, and take spin–orbit coupling and off-mesh edges from a simpler hybrid."}, "notes": ["The crystal as relaxed in r²SCAN+rVV10 was calculated, with no atom moved, in a hybrid based on PBE whose share of exact exchange changes smoothly with the distance between electrons, from one value to another, and is half-way at 1.3 Å. That distance, set by a range parameter of 0.2 per bohr, is held fixed. Quantum ESPRESSO and Wannier90 tuned the share, and our DFT code gave the bands.", "The share at short range was tuned on a Wannier function of the topmost isolated valence bands (3 per formula unit), the one whose mean level was highest in a first trial. Its centre is at S, and its spread is 4.18 Å².", "None of the solids behind this hybrid's stated error has an element beyond Ba, so its error here may be larger."], "caution": "Some of these results are doubtful; see the notes after them.", "values": {"band_gap_by_the_optimally_tuned_hybrid_in_eV": null, "excess_of_the_least_direct_gap_over_the_band_gap_by_the_optimally_tuned_hybrid_in_eV": null, "tuned_share_of_exact_exchange_at_short_range_in_%": 18, "spread_of_the_Wannier_function_that_it's_tuned_on_in_Å²": 4.18}, "structure": {"cell": {"a": 5.941}, "sites": [["Pb", "4a", 0, 0, 0], ["S", "4b", 0.5, 0.5, 0.5]], "relaxed_in": "r²SCAN+rVV10", "starting_structure": "a measured one from the Crystallography Open Database"}, "notes_on_the_results": {"notes": ["At long range the share is 7.0%, the inverse of the electronic permittivity, which by perturbation theory in r²SCAN is 14.4.", "In exact theory, taking an electron out of the highest filled level costs just that level's depth. A solid's bands are too spread out to show whether a hybrid obeys this, so it is asked of the function. In a cell of 32 atoms, with 0.15 eV added for the hole's periodic images, taking the electron out cost 0.03 eV more than the depth at a share of 16%, and 0.09 eV less than the depth at a share of 23%. A straight line through those gives the tuned share, 18.0%. An error of a tenth in the images' term would move that by 0.9 points.", "Band gap in the tuned hybrid, without spin–orbit coupling: 0.71 eV, direct, at L.", "The gap with the coupling isn't given. The coupling leaves r²SCAN with a gap of only 0.13 eV, so this calculation can't rule out that it inverts the bands, which this hybrid would misjudge."]}, "run_times": {"this_calculation": ["Our DFT code, r²SCAN DFPT permittivity and Born charges with their ground state (2 atoms, 9×9×9 k-mesh, 12×12×12 non-uniform k-mesh for the field's response in a reduced basis): 71 s on 4 vCPUs (Intel Xeon).", "pydefect, image-charge correction: 2 s on 4 vCPUs (AMD EPYC).", "Our DFT code, PBE-based global hybrid single point (2 atoms, 7×7×7 k-mesh): 6 s on 16 vCPUs (Intel Xeon).", "Our DFT code, PBE-based global hybrid single point with band energies (2 atoms, 7×7×7 k-mesh, bands at 1 k-point): 8 s on 16 vCPUs (Intel Xeon).", "Our DFT code, range-separated hybrid single point (2 atoms, 7×7×7 k-mesh): 13 s on 16 vCPUs (Intel Xeon).", "Our DFT code, r²SCAN+SOC single point with band energies (2 atoms, 6×6×6 k-mesh, with a search for the band edges over many further k-points): 14 s on 4 vCPUs (Intel Xeon)."]}}